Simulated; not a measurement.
{"formula": "UCoGe", "space_group": "Pnma", "property": "plasma frequency and Fermi velocity", "method": {"name": "r²SCAN", "program": "The DFT code and BoltzTraP2 26.3.1", "known_error": "In our tests on 28 metals, its plasma frequencies missed the measured ones by 13% in the median and were mostly too high, most of all in the magnets Fe and FeSn, at 1.7 and 2.6 times the measured."}, "notes": ["BoltzTraP2 interpolated the bands from 176 irreducible k-points. The sums over the Fermi surface are at 300 K, without spin–orbit coupling. The plasma frequency is Drude's, unscreened. All electrons are taken to have one mean free path λ, which isn't calculated. Correlations that make electrons heavier are left out.", "In reality an actinide's 5f bands are much changed by spin–orbit coupling and by correlation, which are left out, so these figures are only a rough guide wherever those bands reach the Fermi level.", "These are the figures of the magnetic order that is given, and can change much with that order.", "The remaining notes are on the crystal's structure and ground state.", "A partly filled 5f shell has several states in r²SCAN, and a calculation can end in one that is up to 0.1 eV per atom above the lowest, with another gap and another ranking of the magnetic orders. In our tests, r²SCAN's volumes for metals with moments on uranium ran from 4% too small to 7% too large.", "DFT can miss strong correlation in the 5f bands of uranium, so the real states at the Fermi level may be quite different.", "r²SCAN can give a metal moments that are too large, or that the real one lacks, and can choose the wrong order."], "caution": "The crystal's structure or ground state is in some doubt; see the notes after the results.", "structure": {"cell": {"a": 6.91, "b": 4.267, "c": 7.179}, "sites": [["U", "4c", 0.0085, 0.25, 0.2175], ["Co", "4c", 0.281, 0.25, 0.9208], ["Ge", "4c", 0.2014, 0.25, 0.5879]], "relaxed_in": "r²SCAN", "starting_structure": "a calculated one from the Materials Project"}, "values": {"plasma_frequency_eV": 1.58, "rms_fermi_velocity_1e5_m_per_s": 1.84, "resistivity_times_mean_free_path_1e-16_ohm_m2": 44.2, "lowest_plasma_frequency_eV": 1.46, "highest_plasma_frequency_eV": 1.64, "resistivity_times_mean_free_path_along_best_axis_1e-16_ohm_m2": 43.1, "resistivity_times_mean_free_path_along_worst_axis_1e-16_ohm_m2": 45.0, "spin_polarisation_of_current_percent": -50}, "ground_state": {"method": "r²SCAN", "program": "dft", "energy_above_hull_meV_per_atom": 0, "magnetic_order": "ferrimagnetic", "kind_of_order_is_decided_in_this_method": false}, "notes_on_the_results": {"notes": ["The plasma frequency is 1.64 eV along a, 1.62 along c and 1.46 along b, with a root mean square of 1.58.", "The resistivity times λ is 43.1 × 10⁻¹⁶ Ω m² along b, 44.6 along a and 45.0 along c, with a harmonic mean of 44.2.", "The mean plasma frequency is 0.79 eV for the majority spin and 1.37 eV for the minority spin, which add in squares. In these sums the two spins have 0.37 and 0.13 states per eV and atom, with root-mean-square velocities of 1.07 and 3.09 × 10⁵ m/s. With one relaxation time, the current's spin polarisation is 50%, in favour of the minority spin.", "The remaining notes are on the crystal's structure and ground state.", "The ground state's moments on uranium are the spins alone, without the orbital moments that spin–orbit coupling brings. The real moments on uranium, and their order, may be quite different, and in many such metals they vanish.", "The magnetic order is undecided, since the lowest states are too close to rank with confidence."]}, "run_times": {"this_property": ["r²SCAN single point with band energies, 3 runs (12 atoms, 432 k-points, spin-polarised): from 81 s (bands at 72 k-points) to 2.3 min (bands at 320 k-points) on 16 vCPUs (AMD EPYC), summing to 5.3 min.", "BoltzTraP2, band interpolation and Boltzmann transport, 2 runs (12 atoms): 6 s (21 bands, 176 irreducible k-points) and 7 s (20 bands, 72 irreducible k-points) on 4 vCPUs (AMD EPYC).", "Together these used 85 vCPU-minutes."]}}